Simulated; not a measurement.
{"formula": "RbEuHgSe3", "space_group": "Cmcm", "property": "magnetic ground state among collinear orders", "method": {"name": "r²SCAN+rVV10", "program": "dft", "known_error": "On compounds whose moments are Eu's in our tests, it told rightly whether a magnet has a net moment or is an antiferromagnet in 40 of 65, gave a net moment to 25 of the 51 antiferromagnets, and gave moments to all 6 that have no magnetic order. Its competing phases and elements may have used any of our builds. Put on one zero, their energies agreed within 0.13 meV per atom in nine of ten, but about one magnetic run in fifty ended in another state."}, "notes": ["The moments are spins alone, and a site's is that within a sphere whose radius is about 0.4 of its atom's shortest bond.", "A label such as Se1 counts that element's sites, in the structure's order.", "The values with spin–orbit coupling rest on a further run, with no atom moved and the spins started along c. All the others leave it out.", "r²SCAN puts Eu's filled 4f levels too high, which narrows the gap of a compound of divalent Eu or closes it, and its volume can be 5% too small."], "caution": "Some of these results are doubtful; see the notes after them.", "structure": {"cell": {"a": 4.317, "b": 14.942, "c": 11.216}, "sites": [["Rb", "4c", 0, 0.2551, 0.25], ["Eu", "4a", 0, 0, 0], ["Hg", "4c", 0, 0.5459, 0.25], ["Se", "4c", 0, 0.9326, 0.25], ["Se", "8f", 0, 0.3689, 0.5477]], "relaxed_in": "r²SCAN+rVV10", "starting_structure": "a calculated one from the Alexandria database"}, "values": {"magnetic_order": "antiferromagnetic", "kind_of_order_is_decided_in_this_method": false, "net_moment_μB_per_formula_unit": 0.0, "site_moments_μB": {"Eu": [6.45, -6.45], "Se1": [0.09, -0.09], "Se2": [0.13, -0.13]}, "with_spin_orbit": {"sizes_of_spin_moments_μB": {"Eu": 6.42}}, "without_it_on_the_same_k_points": {"sizes_of_spin_moments_μB": {"Eu": 6.45}}, "list_of_orders": [{"order": "the ground state's order (spins opposed in none of the Eu–Eu pairs at 4.32 Å, none at 5.61 Å and all at 7.78 Å)", "energy_meV_per_magnetic_atom": -1.5}, {"order": "parallel spins", "energy_meV_per_magnetic_atom": 0}, {"order": "spins opposed in none of the Eu–Eu pairs at 4.32 Å, half at 5.61 Å and all at 7.78 Å", "energy_meV_per_magnetic_atom": 3.7}, {"order": "spins opposed in none of the Eu–Eu pairs at 4.32 Å, half at 5.61 Å and none at 7.78 Å", "energy_meV_per_magnetic_atom": 4.9}, {"order": "spins opposed in none of the Eu–Eu pairs at 4.32 Å, all at 5.61 Å and all at 7.78 Å", "energy_meV_per_magnetic_atom": 7.2}]}, "ground_state": {"method": "r²SCAN+rVV10", "program": "dft", "energy_above_hull_meV_per_atom": 29}, "notes_on_the_results": {"notes": ["By their coarse meshes of k-points, the list's energies can be several meV off.", "The magnetic order is undecided, since the lowest states are too close to rank with confidence. One of them has a net moment of 6.0 μB per formula unit, and the values are for another. Spins are parallel out to 7.08 Å, and opposed in all of the Eu–Eu pairs at 7.78 Å and in none at 8.63 Å. The spins form alternating (010) layers, 7.5 Å apart. The pairs that Se bridges at over 140° are Eu–Se–Eu at 5.61 Å (140°), all parallel.", "This is the lowest state found from ten collinear starts. The list's distances and energies, per Eu, are from rougher runs with fewer k-points, on the structure relaxed from parallel spins. With the full k-points, and relaxed only where that promised a gain, this state lies 1.5 meV per Eu below parallel spins. Relaxing this order promised next to no gain, so its structure is the one to which the parallel start relaxed. The list leaves out further states, from +8.0 up.", "r²SCAN+rVV10 can choose the wrong magnetic order in a metal."]}}